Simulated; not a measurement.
{"formula": "Nb5Ge3", "space_group": "I4/mcm", "property": "surface energy and work function", "of": {"face": "(0 0 1)", "terminations": ["NbGe2, with 2 Nb at 1.83 Å beneath it as cut", "2 Nb, with Ge at 1.18 Å beneath it as cut"]}, "method": {"name": "r²SCAN on a slab", "program": "dft", "known_error": "In our r²SCAN tests, work functions were 0.2 eV too low on average and up to 0.7 (37 faces of 16 crystals), and five elements' mean surface energies within 21% of measurement; compounds' are untested."}, "notes": ["The surface stress is rough: in our test on one face of a metal, it went from 0.8 to 1.9 N/m with the mesh and the thickness.", "The cut breaks 31.3 Nb–Ge (2.65 to 3.01 Å) and 17.9 Nb–Nb (3.10 Å) bonds per nm², for the two new faces together.", "The slab's two sides differ, so its energy and stress are their means, and any pair of numbers is in the order of the terminations.", "The slab is bare and stoichiometric. A learned potential (PET-OMat) chose its cut and starting positions, from which r²SCAN relaxed it, with its middle held. A reconstruction may have been missed, and no other thickness was tried."], "values": {"mean_surface_energy_J_per_m2": 2.58, "work_function_eV": [4.62, 3.71], "mean_tensile_surface_stress_averaged_over_directions_N_per_m": 1.9, "outer_atoms_move_out_from_slab_middle_A": [{"Nb": -0.14, "Ge": 0.09}, {"Nb": -0.21}]}, "structure": {"cell": {"a": 6.685, "c": 12.029}, "sites": [["Nb", "4c", 0, 0, 0], ["Nb", "16l", 0.1633, 0.6633, 0.1521], ["Ge", "4a", 0, 0, 0.25], ["Ge", "8h", 0.3656, 0.8656, 0]], "relaxed_in": "r²SCAN", "starting_structure": "a calculated one from the Materials Project", "slab": {"atoms": 32, "thickness_A": 12.0, "surface_cell": {"a": 6.68, "b": 6.68, "gamma": 90.0}}}, "ground_state": {"method": "r²SCAN", "program": "dft", "energy_above_hull_meV_per_atom": 0, "magnetic_order": "none"}, "run_times": {"this_property": ["The learned potential PET-OMat, first guess at the structure, which DFT may not use (16 atoms): 17 s on 4 vCPUs (AMD EPYC).", "The learned potential PET-OMat, screening and relaxations of candidate slabs, 4 runs (at most 112 atoms): from 55 s (1 face) to 4.1 min (13 faces) on 16 vCPUs, summing to 7.6 min.", "r²SCAN relaxation in a fixed cell, 4 runs (cell with vacuum): from 34 s (32 atoms, 36 k-points, 5 steps) to 3.4 min (48 atoms, 20 k-points, 5 steps) on 16 vCPUs, summing to 8.3 min.", "r²SCAN single point, 8 runs: from 20 s (32 atoms, 81 k-points, cell with vacuum) to 3.5 min (64 atoms, 36 k-points, cell with vacuum) on 16 vCPUs (AMD EPYC), summing to 13 min.", "Together these used 7.8 vCPU-hours.", "These runs were for 4 cuts of its faces together."]}}